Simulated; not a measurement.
{"formula": "Ti2VO6", "space_group": "Pnnm", "property": "band gap and magnetic moments under pressure", "method": {"name": "r²SCAN+U (U = 1.4 eV on Ti and 1 eV on V), from cells of slightly less and more volume with the shape and atoms relaxed, at 0 K", "program": "dft", "known_error": "In our tests of r²SCAN on nine mostly stiff crystals without moments, the gap's dE/d ln V was on average 1.0 eV from the measured one and its dE/dP 7 meV per GPa, though a soft crystal's error per GPa can be many times that, and those tests say nothing of a magnet's slopes."}, "notes": ["The remaining notes are on the crystal's structure and ground state.", "r²SCAN+U can choose the wrong magnetic order, or give one to a crystal that really has none.", "A U can give moments to a compound with one d electron that really has none, as it does the metal SrVO₃, and VO₂, whose ions really pair."], "caution": "Some of these results are doubtful; see the notes after them.", "values": {"gap_slope_with_pressure_meV_per_GPa": -9.7, "gap_slope_with_log_volume_eV": 1.48, "least_direct_gap_slope_with_log_volume_eV": 0.92, "log_moment_slope_with_log_volume": 0.34, "hydrostatic_bulk_modulus_GPa": 153}, "structure": {"cell": {"a": 4.665, "b": 4.969, "c": 8.412}, "sites": [["Ti", "4e", 0, 0, 0.1932], ["V", "2c", 0, 0.5, 0], ["O", "4g", 0.1867, 0.18, 0], ["O", "8h", 0.2337, 0.6668, 0.1712]], "relaxed_in": "r²SCAN+U (U = 1.4 eV on Ti and 1 eV on V)", "starting_structure": "a calculated one from the Alexandria database"}, "ground_state": {"method": "r²SCAN+U", "program": "dft", "energy_above_hull_meV_per_atom": 50, "band_gap_eV": 1.27, "magnetic_order": "antiferromagnetic"}, "notes_on_the_results": {"notes": ["With 2% less and more volume (steps of 0.02 in ln V), and the shape and atoms relaxed, in the same magnetic order, the pressure changes by +3.15 and −2.97 GPa, which is a bulk modulus of 153 GPa. Each 1% of volume changes a by 0.62%, b by 0.21% and c by 0.17%.", "The r²SCAN+U gap changes by −29 meV when squeezed and by +31 meV when stretched, so dE/d ln V is 1.48 eV and dE/dP is −9.7 meV per GPa.", "The least direct gap changes by −21 meV when squeezed and by +16 meV when stretched, so its dE/d ln V is 0.92 eV and its dE/dP is −6.0 meV per GPa.", "The integral of the spin density's size, which is 0.14 μB per atom, changes by −0.68% when squeezed and by +0.68% when stretched, so d ln m/d ln V is 0.34.", "A slope of under 1 eV in the volume is within the method's error, so even its sign is unsure.", "The remaining notes are on the crystal's structure and ground state.", "Another structure of this formula, one from Alexandria in space group P4_2/mnm, lies 29 meV per atom below the crystal."]}, "run_times": {"this_property": ["r²SCAN+U relaxation in a fixed cell, 6 runs (18 atoms, 192 k-points, spin-polarised): from 25 s (2 steps) to 52 s (5 steps) on 16 vCPUs (AMD EPYC), summing to 4.0 min.", "r²SCAN+U single point with band energies, 3 runs (18 atoms, 192 k-points, spin-polarised): from 22 s (bands at 69 k-points) to 25 s (bands at 76 k-points) on 16 vCPUs (AMD EPYC), summing to 71 s.", "Together these used 83 vCPU-minutes."]}}